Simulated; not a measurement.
{"formula": "Fe3GeC", "space_group": "Cmcm", "property": "electric field gradients and quadrupole couplings", "method": {"name": "r²SCAN", "program": "dft", "known_error": "In our tests on 74 crystals, none a known magnet or with a U, 83 quadrupole couplings lay typically 10% from the measured ones, but small ones can be far off, and in four salts with nearly degenerate d orbitals Fe's Mössbauer splittings were mostly 1.6 to 3 times too large."}, "notes": ["The gradients are for atoms at rest. Vzz is the tensor's principal value of largest size. A coupling is the size of eQVzz/h, for the isotope's tabulated quadrupole moment Q (Stone, IAEA, INDC(NDS)-0833, 2021). A site's number counts its element's sites in the structure's order.", "The gradients are those of the magnetic state, whose order, uneven filling of the orbitals or slight distortion can give a site a gradient or an asymmetry that the structure's symmetry forbids. Where it makes a site's atoms differ, the largest is given. An NQR line leaves out the hyperfine field of that order, which would split it.", "The remaining notes are on the crystal's structure and ground state.", "r²SCAN puts the magnetic metals Cr, Fe and Co too low in energy beside many of their compounds, so one that has been made can seem unstable, most of all where that element is among its competing phases.", "r²SCAN can give a metal moments that are too large, or that the real one lacks, and can choose the wrong order."], "caution": "Some of these results are doubtful; see the notes after them.", "values": {"sites": {"Fe1": {"Vzz_1e21_V_per_m2": -8.75, "asymmetry": 0.07}, "Fe2": {"Vzz_1e21_V_per_m2": 1.71, "asymmetry": 0.9}, "Ge": {"Vzz_1e21_V_per_m2": 8.38, "asymmetry": 0.77, "Vzz_axis": "along a", "isotope": "73Ge", "quadrupole_coupling_size_MHz": 39.7, "highest_NQR_line_MHz": 6.29}, "C": {"Vzz_1e21_V_per_m2": -0.72, "asymmetry": 0.45}}}, "structure": {"cell": {"a": 2.867, "b": 10.073, "c": 7.495}, "sites": [["Fe", "4c", 0, 0.0298, 0.25], ["Fe", "8f", 0, 0.3737, 0.0414], ["Ge", "4c", 0, 0.7391, 0.25], ["C", "4a", 0, 0, 0]], "relaxed_in": "r²SCAN", "starting_structure": "a calculated one from the Alexandria database"}, "ground_state": {"method": "r²SCAN", "program": "dft", "energy_above_hull_meV_per_atom": 201, "magnetic_order": "antiferromagnetic"}, "notes_on_the_results": {"notes": ["By Löwdin's projections, Ge's p orbital along the axis of Vzz holds 0.94 electrons, and the two across it 1.14 each on average. These counts move charge from anions to cations, so they compare only between sites with like neighbours, and to about 0.03 electron. In our tests an imbalance of under 0.2 electron followed the gradient poorly.", "At Fe1, Fe2 and C, a coarser mesh of k-points may change the gradient by up to a quarter, or by 0.04 × 10²¹ V/m² where it is small.", "Where the asymmetry is near 1, Vzz's sign and axis say little."]}, "run_times": {"this_property": ["r²SCAN single point with electric field gradients, 2 runs (20 atoms, spin-polarised): 96 s (420 k-points) and 4.2 min (900 k-points) on 16 vCPUs (Intel Xeon).", "r²SCAN single point (20 atoms, 420 k-points, spin-polarised): 2.9 min on 16 vCPUs (Intel Xeon).", "Together these used 2.3 vCPU-hours."]}}